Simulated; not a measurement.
{"formula": "Ru2WGa", "space_group": "Fm-3m", "property": "optical response and colour of a metal", "method": {"name": "r²SCAN", "program": "dft", "known_error": "In our tests on 21 metals, its reflectance near 633 nm missed the measured one by 4 percentage points in the median, but by 19 to 28 in copper, TiN and AuAl₂, and in an earlier test by 38 in VN."}, "notes": ["The spectrum is that of independent particles, without local fields or spin–orbit coupling. The free electrons' damping isn't calculated, but taken as 0.1 eV. The transitions between bands are smeared by 0.1 eV, and their lifetimes, which would smooth peaks and dips, are left out.", "A reflectance is a flat surface's at normal incidence, and the colour is that of its mirror reflection in daylight. They and ε are means over polarisations. The film is free-standing and has that mean ε, and the sunlight is AM1.5G. The sphere is far smaller than the wavelength, and a value for a range is a mean over photon energy.", "These are the figures of the magnetic order that is given, and can change much with that order. The plasma energy and colour can be far off if the moments are false.", "The lowest plasmon is taken as the first energy at which ε₁ rises through zero with an ε₂ under 2, or under 5 if that zero is sharp. The strongest peak of energy loss can lie far higher. Over 8 eV ε₁ often grazes zero, so the plasmon can be many eV wide, and another zero could have counted. Its energy hasn't been tested against measurement."], "caution": "The crystal's structure or ground state is in some doubt; see the notes after the results.", "values": {"unscreened_plasma_energy_of_free_electrons_eV": 3.81, "lowest_plasmon_eV": 15.9, "interband_onset_eV": null, "reflectance_percent": {"450 nm": 59, "550 nm": 55, "633 nm": 52, "650 nm": 51}, "permittivity_at_633_nm": {"ε1": 28, "ε2": 19}, "interband_ε2": {"0.5 eV": 31, "0.75 eV": 31, "1 eV": 17, "1.25 eV": 11, "1.5 eV": 7.9, "2 eV": 20, "3 eV": 44, "5 eV": 10}, "colour_CIELAB": {"L*": 79, "a*": 0, "b*": -4, "C*": 4}, "sunlight_absorbed_by_an_opaque_piece_percent": 48, "daylight_through_a_10_nm_film_percent": 14, "absorption_of_a_small_sphere_in_water_um2_per_um3": {"400 to 700 nm": 4.5, "700 to 1350 nm": 3.7}, "mean_interband_ε2_from_800_to_2500_nm": 19}, "structure": {"cell": {"a": 6.104}, "sites": [["Ru", "8c", 0.25, 0.25, 0.25], ["W", "4a", 0, 0, 0], ["Ga", "4b", 0.5, 0.5, 0.5]], "relaxed_in": "r²SCAN", "starting_structure": "a calculated one from the Alexandria database"}, "ground_state": {"method": "r²SCAN", "program": "dft", "energy_above_hull_meV_per_atom": 83, "magnetic_order": "ferromagnetic", "kind_of_order_is_decided_in_this_method": false}, "notes_on_the_results": {"notes": ["The mean ε₁ first rises through zero at 0.97 eV, but with an ε₂ of 20 that is too damped to count as a plasmon. The lowest zero that is sharp, or has little loss, is the plasmon at 15.90 eV.", "Up to 8 eV, the mean ε₂ of the transitions between bands has a local peak of 45 at 3.0 eV. It is already over 1 at 0.3 eV, the lowest energy that is looked at, so no onset is given. A clear window, in which it stays under 1 just above the plasmon, is looked for only where the plasmon lies under 5 eV.", "Between 0.5 and 5 eV, a small sphere of it in water absorbs with its most prominent peak at 1.04 eV, where its cross-section for each volume is 5.7 μm² per μm³ and ε is 3.6 + 16i. By 5 eV that cross-section has risen further, to 51. The sphere's plasmon needs ε₁ near −3.5 and a small ε₂.", "The remaining notes are on the crystal's structure and ground state.", "The magnetic order is undecided, since the lowest states are too close to rank with confidence. DFT often gives a metal weak moments that the real one lacks, so this one's may not be real."]}, "run_times": {"this_property": ["r²SCAN single point with independent-particle optics (4 atoms, 16×16×16 k-mesh, 66 bands, k·p interpolation between the k-points, spin-polarised): 92 s on 4 vCPUs (Intel Xeon)."]}}